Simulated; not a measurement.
{"formula": "K3MgIn3Br8", "space_group": "R-3m", "property": "relaxed structure and formation energy", "method": {"name": "r²SCAN+rVV10", "program": "dft"}, "notes": ["A learned potential took the relaxation's first steps, and DFT finished it. No distortion of lower symmetry was looked for, except any that an order of spins or orbitals brings, so the crystal may be unstable against one.", "The hull is built from a list of measured and predicted phases of these elements, in the same method. Most of those were relaxed by a learned potential and then loosely by DFT, which in a few left the potential's cell as it was.", "A label such as Br1 counts that element's sites, in the structure's order.", "The formation energy is relative to bcc K, hcp Mg, fcc In and solid Br₂.", "Our list of phases has no other structure of this formula, so none was compared.", "The gap of a halide in r²SCAN+rVV10 is typically 25 to 35% too narrow, by our tests."], "structure": {"cell": {"a": 9.118, "c": 22.707}, "sites": [["K", "9d", 0.5, 0, 0.5], ["Mg", "3b", 0, 0, 0.5], ["In", "9e", 0.5, 0, 0], ["Br", "6c", 0, 0, 0.2478], ["Br", "18h", 0.1406, 0.8594, 0.5692]], "relaxed_in": "r²SCAN+rVV10", "before_relaxation": {"source": "a calculated one from the Alexandria database", "space_group": "R-3m", "cell": {"a": 9.337, "c": 22.939}, "sites": [["K", "9d", 0.5, 0, 0.5], ["Mg", "3b", 0, 0, 0.5], ["In", "9e", 0.5, 0, 0], ["Br", "6c", 0, 0, 0.2483], ["Br", "18h", 0.1389, 0.8611, 0.5691]]}}, "values": {"formation_energy_eV_per_atom": -1.376, "energy_above_hull_meV_per_atom": 62, "cohesive_energy_eV_per_atom": 3.0, "band_gap_eV": 3.15, "gap_is_direct": true, "least_direct_gap_eV": 3.15, "density_g_per_cm3": 3.43, "volume_Å3_per_atom": 36.33, "magnetic_order": "none", "dimensions_of_bonding": 3, "is_polar": false, "nearest_neighbours_Å": {"Mg–Br": 2.72, "K–Br": 3.21, "In–Br": 3.27}, "neighbours": {"K": "6 Br (2 at 3.21 and 4 at 3.26 Å) [KBr₆ octahedron, angles 72 to 108°]", "Mg": "6 Br at 2.72 Å [MgBr₆ octahedron]", "In": "6 Br (2 at 3.27 and 4 at 3.30 Å) [InBr₆ octahedron, angles 71 to 109°]", "Br1": "3 K at 3.21 Å and 3 In at 3.27 Å", "Br2": "1 Mg at 2.72 Å, 2 K at 3.26 Å and 2 In at 3.30 Å"}, "lowest_mixture_of_other_formulas": [{"formula": "InBr", "space_group": "Cmcm", "share_of_atoms": 0.4, "formation_energy_eV_per_atom": -0.741, "structure_is_from": "the Materials Project"}, {"formula": "KMgBr3", "space_group": "Pnma", "share_of_atoms": 0.333, "formation_energy_eV_per_atom": -1.839, "structure_is_from": "Alexandria"}, {"formula": "KBr", "space_group": "Fm-3m", "share_of_atoms": 0.267, "formation_energy_eV_per_atom": -1.979, "structure_is_from": "the Materials Project"}], "energy_above_that_mixture_meV_per_atom": 62}, "notes_on_the_results": {"notes": ["Through its 6 Br, Mg shares edges with 6 In. Through its 6 Br, In shares edges with 2 Mg and 4 In. That count leaves out K.", "No moments survive from a start with parallel spins.", "The band gap is direct, at the zone-boundary point k = (0, 0, 1.5). Here k is in the reciprocal axes of the conventional cell."], "on_the_method": {"known_error": "On compounds with a large volume per atom in our tests, it missed measured formation enthalpies by 0.06 eV per atom and volumes by 1.7% on average. Its competing phases and elements may have used any of our builds. Put on one zero, their energies agreed within 0.13 meV per atom in nine of ten, but about one magnetic run in fifty ended in another state."}}, "run_times": {"relaxation_and_ground_state": ["The learned potential PET-MAD, first guess at the structure, which DFT may not use (15 atoms): 12 s on 4 vCPUs (Intel Xeon).", "r²SCAN+rVV10 single point (15 atoms, 16 k-points, spin-polarised): 21 s on 4 vCPUs (Intel Xeon).", "r²SCAN+rVV10 relaxation (15 atoms, 16 k-points, 5 steps): 11 s on 4 vCPUs (AMD EPYC).", "r²SCAN+rVV10 relaxation (15 atoms, 4×4×4 k-mesh, 2 steps): 11 s on 16 vCPUs (Intel Xeon).", "r²SCAN+rVV10 single point with band energies (15 atoms, 16 k-points, bands at 28 k-points): 10 s on 16 vCPUs (Intel Xeon).", "r²SCAN+rVV10 single point with band energies (15 atoms, 16 k-points, bands at 14 k-points): 8 s on 4 vCPUs (AMD EPYC).", "Together these used 9.1 vCPU-minutes."]}}